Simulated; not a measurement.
{"formula": "SrZrBi2", "space_group": "R-3m", "property": "Bader charges", "method": {"name": "r²SCAN+rVV10, with Bader's analysis of the density", "program": "our DFT code", "known_error": "In our tests on over 100 crystals, our DFT code's and VASP's mean charges of an element differed by 0.01 e in the median, and by about 0.3 e at most, in perchlorates, where our DFT code's match a calculation with all the electrons."}, "notes": ["A Bader charge is not an oxidation state: in a salt it's usually smaller, and in an alloy it also counts how the atoms share the space.", "Our own script averages the atoms' charges, and gives any maximum of the density on a bond between two like atoms of a non-metal or metalloid to those atoms.", "Electrons between the atoms, as in an electride, count as an atom's unless the density has a maximum there.", "The values leave out spin–orbit coupling."], "structure": {"cell": {"a": 4.363, "c": 23.074}, "sites": [["Sr", "3a", 0, 0, 0], ["Zr", "3b", 0, 0, 0.5], ["Bi", "6c", 0, 0, 0.2391]], "relaxed_in": "r²SCAN+rVV10", "starting_structure": "a calculated one from the Alexandria database"}, "values": {"mean_charges_e": {"Sr": 1.36, "Zr": 1.54, "Bi": -1.45}, "mean_basin_volumes_Å3": {"Sr": 20.7, "Zr": 17.5, "Bi": 44.3}}, "ground_state": {"method": "r²SCAN+rVV10", "program": "our DFT code", "energy_above_hull_meV_per_atom": 0, "magnetic_order": "none"}, "notes_on_the_results": {"notes": ["The remaining notes are on the crystal's structure and ground state.", "Spin–orbit coupling takes the ground state's density of states at the Fermi level from 0.21 to 0.26 per eV per atom."]}, "run_times": {"this_property": ["Our DFT code, r²SCAN+rVV10 single point with Bader charges (4 atoms, 2,025 k-points): 28 s on 4 vCPUs (AMD EPYC)."]}}